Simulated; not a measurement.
{"formula": "MgZnSe2", "space_group": "Cm", "property": "shifts of the vibrations at Γ with pressure", "method": {"name": "harmonic modes at Γ, from force constants by displacements in r²SCAN+rVV10, in cells with 2% less and more volume, with the shape and atoms relaxed", "program": "The DFT code, with our own scripts for the modes and their slopes", "known_error": "In our tests on 14 insulators without moments, half of 62 measured slopes, all under 10 cm⁻¹ per GPa, were met within 0.4, and nine in ten within 1.1."}, "notes": ["A Grüneisen parameter is −d ln ν/d ln V, and a slope is that times the frequency over the bulk modulus, both at zero pressure and 0 K.", "In our tests, two codes' Grüneisen parameters differed by up to 0.15 for lines above 170 cm⁻¹, and mostly by up to 0.4 for those from 90 to 150, and none under 90 was compared. For a line near 90 cm⁻¹ that pressure softens fast, they were −5.9 and −4.4.", "Polar modes are taken at their transverse frequencies.", "The cell's angles change too, so the axes' changes needn't add up to the volume's.", "The remaining notes are on the crystal's structure and ground state.", "The gap in r²SCAN+rVV10 is typically 20 to 30% too narrow, by our tests."], "values": {"highest_mode_slope_cm-1_per_GPa": 7.2, "highest_mode_gruneisen_parameter": 1.37, "least_gruneisen_parameter_of_modes_from_50_cm-1": -1.9, "modes": [{"frequency_cm-1": 53, "symmetry": "A″", "allowed_in": "Raman and infrared", "gruneisen_parameter": -1.9, "slope_cm-1_per_GPa": -1.7, "kinetic_energy_and_motion": "Se 60%, Zn 31%"}, {"frequency_cm-1": 54, "symmetry": "A′", "allowed_in": "Raman and infrared", "gruneisen_parameter": -1.7, "slope_cm-1_per_GPa": -1.6, "kinetic_energy_and_motion": "Se 60%, Zn 30%"}, {"frequency_cm-1": 68, "symmetry": "A″", "allowed_in": "Raman and infrared", "gruneisen_parameter": -1.5, "slope_cm-1_per_GPa": -1.8, "kinetic_energy_and_motion": "Se 59%, Zn 28%"}, {"frequency_cm-1": 70, "symmetry": "A″", "allowed_in": "Raman and infrared", "gruneisen_parameter": -1.6, "slope_cm-1_per_GPa": -1.8, "kinetic_energy_and_motion": "Se 63%, Zn 21%, Mg 16%"}, {"frequency_cm-1": 93, "symmetry": "A′", "allowed_in": "Raman and infrared", "gruneisen_parameter": -0.5, "slope_cm-1_per_GPa": -0.7, "kinetic_energy_and_motion": "Se 57%, Zn 29%"}, {"frequency_cm-1": 94, "symmetry": "A′", "allowed_in": "Raman and infrared", "gruneisen_parameter": -0.3, "slope_cm-1_per_GPa": -0.6, "kinetic_energy_and_motion": "Se 53%, Zn 36%"}, {"frequency_cm-1": 159, "symmetry": "A′", "allowed_in": "Raman and infrared", "gruneisen_parameter": 0.9, "slope_cm-1_per_GPa": 2.6, "kinetic_energy_and_motion": "Se 74%, Zn 24%"}, {"frequency_cm-1": 161, "symmetry": "A′", "allowed_in": "Raman and infrared", "gruneisen_parameter": 1.1, "slope_cm-1_per_GPa": 3.0, "kinetic_energy_and_motion": "Se 77%, Zn 19%"}, {"frequency_cm-1": 176, "symmetry": "A′", "allowed_in": "Raman and infrared", "gruneisen_parameter": 0.8, "slope_cm-1_per_GPa": 2.4, "kinetic_energy_and_motion": "Se 80%, Zn 15%"}, {"frequency_cm-1": 196, "symmetry": "A″", "allowed_in": "Raman and infrared", "gruneisen_parameter": 2.07, "slope_cm-1_per_GPa": 6.9, "kinetic_energy_and_motion": "Se 51%, Zn 49%; stretches Zn–Se"}, {"frequency_cm-1": 199, "symmetry": "A″", "allowed_in": "Raman and infrared", "gruneisen_parameter": 2.1, "slope_cm-1_per_GPa": 7.2, "kinetic_energy_and_motion": "Se 55%, Zn 45%; stretches Zn–Se"}, {"frequency_cm-1": 202, "symmetry": "A′", "allowed_in": "Raman and infrared", "gruneisen_parameter": 1.47, "slope_cm-1_per_GPa": 5.0, "kinetic_energy_and_motion": "Zn 57%, Se 43%; stretches Zn–Se"}, {"frequency_cm-1": 205, "symmetry": "A′", "allowed_in": "Raman and infrared", "gruneisen_parameter": 1.64, "slope_cm-1_per_GPa": 5.8, "kinetic_energy_and_motion": "Se 50%, Zn 50%; stretches Zn–Se"}, {"frequency_cm-1": 209, "symmetry": "A′", "allowed_in": "Raman and infrared", "gruneisen_parameter": 1.7, "slope_cm-1_per_GPa": 6.1, "kinetic_energy_and_motion": "Se 57%, Zn 43%; stretches Zn–Se"}, {"frequency_cm-1": 212, "symmetry": "A′", "allowed_in": "Raman and infrared", "gruneisen_parameter": 1.67, "slope_cm-1_per_GPa": 6.0, "kinetic_energy_and_motion": "Se 58%, Zn 42%; stretches Zn–Se"}, {"frequency_cm-1": 282, "symmetry": "A′", "allowed_in": "Raman and infrared", "gruneisen_parameter": 1.71, "slope_cm-1_per_GPa": 8.2, "kinetic_energy_and_motion": "Mg 77%, Se 23%; stretches Mg–Se"}, {"frequency_cm-1": 284, "symmetry": "A″", "allowed_in": "Raman and infrared", "gruneisen_parameter": 1.61, "slope_cm-1_per_GPa": 7.8, "kinetic_energy_and_motion": "Mg 76%, Se 24%; stretches Mg–Se"}, {"frequency_cm-1": 286, "symmetry": "A″", "allowed_in": "Raman and infrared", "gruneisen_parameter": 1.55, "slope_cm-1_per_GPa": 7.5, "kinetic_energy_and_motion": "Mg 75%, Se 24%; stretches Mg–Se"}, {"frequency_cm-1": 289, "symmetry": "A′", "allowed_in": "Raman and infrared", "gruneisen_parameter": 1.68, "slope_cm-1_per_GPa": 8.3, "kinetic_energy_and_motion": "Mg 84%, Se 15%; stretches Mg–Se"}, {"frequency_cm-1": 301, "symmetry": "A′", "allowed_in": "Raman and infrared", "gruneisen_parameter": 1.44, "slope_cm-1_per_GPa": 7.4, "kinetic_energy_and_motion": "Mg 85%; stretches Mg–Se"}, {"frequency_cm-1": 308, "symmetry": "A′", "allowed_in": "Raman and infrared", "gruneisen_parameter": 1.37, "slope_cm-1_per_GPa": 7.2, "kinetic_energy_and_motion": "Mg 89%; stretches Mg–Se"}], "bulk_modulus_GPa": 59, "percent_change_of_axes_for_1_percent_of_volume": {"a": 0.33, "b": 0.35, "c": 0.32}}, "structure": {"cell": {"a": 13.558, "b": 4.078, "c": 7.106, "beta": 99.82}, "sites": [["Mg", "2a", 0, 0, 0], ["Mg", "2a", 0.2461, 0, 0.7402], ["Zn", "2a", 0.4944, 0, 0.492], ["Zn", "2a", 0.7483, 0, 0.2495], ["Se", "2a", 0.1913, 0, 0.0683], ["Se", "2a", 0.4371, 0, 0.8005], ["Se", "2a", 0.6781, 0, 0.5452], ["Se", "2a", 0.932, 0, 0.3161]], "relaxed_in": "r²SCAN+rVV10", "starting_structure": "a calculated one from the Alexandria database"}, "ground_state": {"method": "r²SCAN+rVV10", "program": "dft", "energy_above_hull_meV_per_atom": 26, "magnetic_order": "none"}, "notes_on_the_results": {"notes": ["A separate calculation of its harmonic spectrum, by frozen waves, found no imaginary mode at its own wavevectors."]}, "run_times": {"this_property": ["r²SCAN+rVV10 relaxation in a fixed cell, 7 runs (8 atoms, 225 k-points): from 13 s (1 step) to 26 s (4 steps) on 16 vCPUs (AMD EPYC), summing to 2.4 min.", "r²SCAN+rVV10 finite-difference Γ-point phonons with their ground state, 3 runs (8 atoms, 80 k-points): 69 s to 1.7 min each on 16 vCPUs (AMD EPYC), summing to 4.3 min.", "Together these used 1.8 vCPU-hours."]}}